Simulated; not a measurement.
{"property": "XPS core-level shifts at a defect", "host": "Hf₀.₅Zr₀.₅O₂ in hafnia's polar orthorhombic form, with Hf and Zr in alternate (001) planes", "formula": "HfZrO4", "space_group": "Pc", "defect": "Si on a site of Hf next to Ta on a site of Hf", "symbol": "Si_Hf–Ta_Hf(+1)", "charge": 1, "series": ["Core-level shifts of Ta in Hf₀.₅Zr₀.₅O₂ in hafnia's polar orthorhombic form, with Hf and Zr in alternate (001) planes", "Core-level shifts of Si in Hf₀.₅Zr₀.₅O₂ in hafnia's polar orthorhombic form, with Hf and Zr in alternate (001) planes", "Core-level shifts of the host's atoms around a guest on a site of Hf next to Ta on a site of Hf in Hf₀.₅Zr₀.₅O₂ in hafnia's polar orthorhombic form, with Hf and Zr in alternate (001) planes"], "method": "Every value is calculated by DFT, and not measured, in the plane-wave PAW program VASP 6.6.1. The cell has 144 sites, on a lattice from r²SCAN in our DFT code, with one mean-value k-point, a cutoff of 410 eV and the PAW files Hf_sv_GW, O, Si_GW, Ta_pv and Zr_sv. The start is the lowest state of this charge in an earlier search of many sites, shapes and spins, in r²SCAN and HSE06. Its relaxation is in the meta-GGA r²SCAN, as a closed shell. That state's bonds, charges and core levels are used to choose at most three atoms, within 5.5 Å of the defect. On that structure, r²SCAN, the screened hybrid HSE06 and the GGA PBEsol give each one's binding energy as the difference of two total energies (ΔSCF), without and with a whole core hole. Its electron leaves the cell, the valence electrons relax, and the atoms and the other core electrons are held. The hole has no spin, and there is no spin–orbit coupling. Such an energy holds a constant of the PAW file, so only its shift is given, from a reference in the same supercell. Our own code aligns each cell with the perfect one by its far atoms' core levels, and takes out the potential of a charged defect's images, as Kumagai and Oba's point charges (Phys. Rev. B 89, 195205) in the crystal's calculated static permittivity. Bader charges are from critic2, with the smooth valence density summed in the whole density's basins, so they can differ from all-electron ones. The warm-ups start from neutral atoms' density, which in a charged cell draws a harmless warning from VASP's mixer (BRMIX).", "definitions": "A positive shift is to a higher binding energy. It's that between two peaks of one sample, with one Fermi level, in the limit of few defects. A defect that moves the Fermi level also moves all the peaks together, which isn't counted. A charged defect's own potential is counted, with no screening by free carriers or by a nearby defect of the other sign. The initial-state part is from the Kohn–Sham core level in the ground state, and the screening part is the rest, which is negative where the electrons screen the hole better than at the reference. The final state is the one that an SCF with a closed shell reached, and there are no satellites, widths or intensities. Few atoms lie beside a dilute defect, so a shift doesn't show that its peak could be seen. A small v is a vacancy.", "lab_check": "This method missed its lab check, whose mark was a mean miss of 25%. On 36 shifts of a host's atom with one or two known bonds changed, r²SCAN's mean miss was 0.63 eV, or 56% of the measured shifts' mean size (59% in HSE06 and 52% in PBEsol). Of the 34 that were measured at 0.3 eV or more, it gave 33 the right sign and 1 almost no shift, but it gave the smaller shift of Si–H in silicon the wrong sign. All are lines of O, C, Si, Ge or As, so no metal's line was checked, and none was measured at a lone defect in a bulk crystal. They are of the same bond at a surface, at an interface or in a film, where its strain, screening and charge differ. Our shift was too large in 13 of the 14 where our defect was charged (mostly O–H), and too small in 15 of the 22 where it was neutral. On 6 shifts between two forms of a guest, mostly in heavily doped or implanted samples, r²SCAN's mean miss was 2.55 eV (89%), with every sign right. Most of that miss is from two shifts in SiO₂ between forms of opposite charge, which it made about 2.5 times too large.", "known_error": "In our tests in r²SCAN, a cell about twice as large moved 35 shifts at 16 charged defects by a mean 0.02 eV (1.5% of their mean size) and at most 0.08, and 12 shifts at 6 neutral ones by a mean 0.04 eV (6%) and at most 0.15, at a deep defect in silicon. A cutoff of 600 eV with harder PAW files for the light elements moved 20 shifts by a mean 0.01 eV (0.7%). Like atoms' core levels in the perfect cells differ by up to 0.04 eV, and mostly by under 0.01, so a shift of under 0.1 eV means little. Searching 61 defects again, with three times the random moves, found a lower state at 7 of their 183 stable charges (4%).", "notes": ["In our test on one pair of gas molecules, the frozen core of this PAW file for Ta made the Ta 4f shift 16% larger than all-electron ΔSCF's in PySCF.", "In our tests on a few gas molecules, the frozen core of this PAW file for Si made Si 2p shifts about 10% larger than all-electron ΔSCF's in PySCF with bonds to F or Cl, and about 20% with bonds to O."], "lines": [{"line": "Ta 4f", "atom": "Ta1", "which": "the defect's own Ta", "neighbours_in_r²SCAN": "7 O at 1.91 to 2.29 Å", "Bader_charge_in_r²SCAN_e": 2.95, "against": "the line of Ta_Hf(+1) in the same crystal", "shift_eV": {"r²SCAN": -0.31, "HSE06": -0.35, "PBEsol": -0.29}, "agreement_between_methods": "The three methods agree on the sign. They span 0.06 eV, or 19% of their mean size.", "parts_in_r²SCAN_eV": {"initial_state": -0.35, "screening": 0.04}, "alignment_and_images_included_in_r²SCAN_eV": -0.09, "reference_sites_in_r²SCAN": [{"neighbours": "7 O at 1.93 to 2.21 Å", "Bader_charge_e": 2.94}]}, {"line": "Si 2p", "atom": "Si2", "which": "the defect's own Si", "neighbours_in_r²SCAN": "4 O at 1.65 to 1.70 Å", "Bader_charge_in_r²SCAN_e": 3.16, "against": "the line of Si_Hf(0) in the same crystal", "shift_eV": {"r²SCAN": -0.05, "HSE06": -0.05, "PBEsol": -0.05}, "agreement_between_methods": "The three methods agree that it's within 0.1 eV of zero. They span 0.00 eV.", "parts_in_r²SCAN_eV": {"initial_state": 0.04, "screening": -0.09}, "alignment_and_images_included_in_r²SCAN_eV": 0.06, "reference_sites_in_r²SCAN": [{"neighbours": "4 O at 1.62 to 1.71 Å and 1 Zr at 2.93 Å", "Bader_charge_e": 3.17}]}, {"line": "O 1s", "atom": "O6", "which": "the O whose bonds the defect changes most, or one of several such, which is on or near a site of its own, 1.7 Å from the nearest part of the defect", "neighbours_in_r²SCAN": "1 Si at 1.70 Å, 2 Zr at 2.20 to 2.39 Å and 1 Hf at 2.79 Å", "Bader_charge_in_r²SCAN_e": -1.49, "against": "the line of O on the same kind of site in the perfect crystal", "shift_eV": {"r²SCAN": 0.5, "HSE06": 0.48, "PBEsol": 0.44}, "shift_from_the_mean_line_of_all_its_sites_eV": {"r²SCAN": 0.73, "HSE06": 0.72, "PBEsol": 0.67}, "agreement_between_methods": "The three methods agree on the sign. They span 0.06 eV, or 13% of their mean size.", "parts_in_r²SCAN_eV": {"initial_state": 0.32, "screening": 0.18}, "alignment_and_images_included_in_r²SCAN_eV": 0.0, "reference_sites_in_r²SCAN": [{"share": 0.25, "neighbours": "2 Hf at 2.12 to 2.24 Å and 2 Zr at 2.15 to 2.26 Å", "Bader_charge_e": -1.34, "shift_from_the_mean_eV": 0.21}, {"is_this_atom's": true, "share": 0.25, "neighbours": "2 Hf at 2.13 to 2.25 Å and 2 Zr at 2.13 to 2.26 Å", "Bader_charge_e": -1.34, "shift_from_the_mean_eV": 0.23}, {"share": 0.25, "neighbours": "2 Hf at 2.04 to 2.13 Å and 1 Zr at 2.17 Å", "Bader_charge_e": -1.32, "shift_from_the_mean_eV": -0.22}, {"share": 0.25, "neighbours": "2 Zr at 2.04 to 2.16 Å and 1 Hf at 2.13 Å", "Bader_charge_e": -1.32, "shift_from_the_mean_eV": -0.22}]}], "structure_in_r²SCAN": {"shape": "One Ta lies on a 7-fold site of Hf, with 7 O at 1.91 to 2.29 Å. One Si lies 0.64 Å from a 7-fold site of Hf, with 4 O at 1.65 to 1.70 Å. Those two atoms are 4.14 Å apart.", "largest_force_eV_per_Å": 0.03, "triplet_above_the_closed_shell_at_this_structure_and_k_point_eV": 4.54, "nearest_and_most_shifted_atoms": {"columns": "atom, x, y and z (Å from the defect's middle), Bader charge (e), and initial-state shift (eV; O 1s, Si 2p, Ta 4f and Zr 3d) from its own site in the perfect crystal, or for one of the defect's own atoms from its reference", "rows": ["Ta1 -1.513 -1.411 0.098 +2.95 -0.35", "Si2 1.513 1.412 -0.098 +3.16 +0.04", "O3 0.326 2.386 -0.690 -1.51 +0.63", "O4 2.918 2.086 -0.702 -1.47 +0.59", "O5 1.672 1.837 1.519 -1.51 +0.64", "O6 1.814 0.022 -1.024 -1.49 +0.32", "O7 -0.746 -0.352 -1.300 -1.21 -0.02", "O8 -2.373 -3.020 -0.609 -1.28 +0.53", "O9 -2.869 -0.519 1.311 -1.31 +0.40", "O10 -0.971 -2.454 1.810 -1.30 +0.25", "O11 -0.320 -0.136 1.263 -1.27 -0.23", "O12 0.206 -2.441 -0.561 -1.29 +0.27", "O13 -3.178 -0.443 -1.134 -1.31 +0.01", "O14 2.519 -0.562 1.428 -1.29 -0.27", "Zr15 3.470 0.948 -2.482 +2.67 +0.12", "O16 1.730 1.957 -3.262 -1.31 +0.06", "Zr17 0.850 3.554 2.616 +2.69 +0.51", "O18 2.794 -2.956 -0.745 -1.34 +0.33"]}, "references": {"Si_Hf(0)": "One Si lies between the sites, with 4 O at 1.62 to 1.71 Å and 1 Zr at 2.93 Å. A 7-fold site of Hf is empty, 1.30 Å from the Si.", "Ta_Hf(+1)": "One Ta lies on a 7-fold site of Hf, with 7 O at 1.93 to 2.21 Å."}, "primitive_cell_Å": ["0.0000 5.0511 0.0000", "-0.0077 0.0000 5.0781", "5.2654 0.0000 -0.0080"], "supercell_matrix": [[-2, 1, -1], [1, -2, -1], [-1, -2, 1]], "nearest_image_Å": 12.5}, "run_times": ["r²SCAN relaxation in VASP, with core levels and a triplet's single point, 3 runs (144 atoms): 950 to 1,055 s each on 16 vCPUs (AMD EPYC, Intel Xeon).", "r²SCAN relaxation of the perfect cell in VASP, with core levels (144 atoms): 748 s on 16 vCPUs (AMD EPYC).", "r²SCAN single point in VASP, and its Bader charges in critic2, 4 runs (144 atoms): 155 to 354 s each on 16 vCPUs (AMD EPYC, Intel Xeon).", "r²SCAN single points without a core hole and with each, in VASP, from a semilocal warm-up, 4 runs (144 atoms): 381 to 1,829 s each on 16 vCPUs (AMD EPYC).", "HSE06 single point without a core hole, in VASP, from a semilocal warm-up, 4 runs (144 atoms): 1,209 to 1,774 s each on 16 vCPUs (AMD EPYC, Intel Xeon).", "HSE06 single point with a core hole, in VASP, from a semilocal warm-up, 9 runs (144 atoms): 953 to 1,686 s each on 16 vCPUs (AMD EPYC, Intel Xeon).", "PBEsol single points without a core hole and with each, in VASP, from a semilocal warm-up, 4 runs (144 atoms): 263 to 1,199 s each on 16 vCPUs (AMD EPYC, Intel Xeon).", "PBEsol single point without a core hole, in VASP, from a semilocal warm-up (144 atoms): 122 s on 16 vCPUs (AMD EPYC)."]}